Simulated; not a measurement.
{"formula": "LaTaO4", "space_group": "Cmc2_1", "property": "point defect", "of": {"defect": "Ta on La's site"}, "method": {"name": "HSE06 supercell at one k-point, with the atoms relaxed from where r²SCAN left them after a search in PBEsol, and corrected for its size, with r²SCAN's changes of energy in a larger supercell of 120 atoms", "program": "VASP 6.6.1, with our DFT code for the band gap and the permittivities, and pydefect 0.10.1 for the correction", "known_error": "This sort of defect wasn't checked systematically, but donors' levels deeper than 0.1 eV were 0.3 eV from measured ones on average, and anion vacancies' 0.5 eV; those tests had no larger supercell and no relaxation in the hybrid."}, "notes": ["Charges from +2 to −2 were calculated, in a supercell of 60 atoms whose images lie 9.5 Å apart. There, at one mean-value k-point, away from Γ, VASP relaxed 28 defect structures with PBEsol, and then, with r²SCAN, the best at each charge that the defect held. A relaxation stops, often at its first step in the second functional, once it is predicted to gain under 4 meV more in the first or 8 meV in the second, and that gain is counted. One that runs out of steps may have up to 50 meV left. The size correction (after Kumagai and Oba) uses a static permittivity of 27 to 67 by axis.", "In such a compound of Ta, HSE06's gap may be too wide as well as too narrow, and the levels' depths err with it.", "The remaining notes are on the crystal's structure and ground state.", "In a wide-gap oxide of Ti, V, Nb, Ta, Mo or W, the gap in r²SCAN is typically 0 to 15% below the measured edge of absorption, by our tests."], "caution": "Some of these results are doubtful; see the notes after them.", "structure": {"cell": {"a": 3.952, "b": 14.707, "c": 5.649}, "sites": [["La", "4a", 0, 0.1712, 0], ["Ta", "4a", 0, 0.4148, 0.0473], ["O", "4a", 0, 0.0865, 0.5801], ["O", "4a", 0, 0.301, 0.2536], ["O", "4a", 0, 0.3367, 0.7804], ["O", "4a", 0, 0.4692, 0.3901]], "relaxed_in": "r²SCAN", "starting_structure": "a measured one from the Crystallography Open Database"}, "values": {"host_band_gap_eV": 4.96, "stable_charges": null, "transition_levels": [{"charges": "+2/+1", "above_valence_band_eV": 4.51, "below_conduction_band_eV": 0.45}, {"charges": "+1/-1", "above_valence_band_eV": 4.62, "below_conduction_band_eV": 0.35}]}, "ground_state": {"method": "r²SCAN", "program": "our DFT code", "energy_above_hull_meV_per_atom": 0, "magnetic_order": "none"}, "notes_on_the_results": {"notes": ["The perfect crystal gains by a distortion that a defect or a carrier set off in another calculation, so it is probably unstable at 0 K, and these numbers are for the undistorted form.", "VASP then relaxed the perfect cell and five of the defect's structures in HSE06, on the same lattice. The perfect cell's atoms moved by up to 0.02 Å, which gained 0.05 eV, and the defect's structures were given the same moves beforehand. The valence-band top is the perfect cell's highest level, moved by r²SCAN's step from its k-point to the true top. The gap of 4.96 eV is HSE06's by our DFT code on r²SCAN's structure, plus the 0.05 eV by which relaxing widened it at the cell's k-point. These values leave out spin–orbit coupling, which narrows the ground state's gap by 0.05 eV.", "With r²SCAN, VASP also relaxed the states that are stable or nearly so in a larger supercell, of 120 atoms whose images lie 12.3 Å apart, and corrected them likewise. That changed their energies by −0.29 eV at +2, −0.13 eV at +1, −0.32 eV at 0 and −0.27 eV at −1. HSE06 wasn't run in that cell, and its energies at those charges are given the same changes. A still larger cell might move a level by up to as much again, either way.", "The charge −2 wasn't run in the larger supercell, and so has no change. With the nearest other charge's change instead, some of the results would differ. That leaves the list of stable charges unsettled.", "As the Fermi level rises through the gap, the defect's charge seems to go from +2 to +1, then −1. (+2/+1) lies 4.51 eV above the valence-band top and 0.45 eV below the conduction-band bottom. (+1/−1) lies 4.62 eV above the valence-band top and 0.35 eV below the conduction-band bottom. It takes more than one electron at once, but there the charge 0 lies 0.09 eV higher, so near that a negative U isn't shown.", "Counting from the valence-band top, the study from r²SCAN's energies, in HSE06's gap of 4.91 eV on r²SCAN's structure, has (+2/+1) at 4.34 eV; (+1/−1) unsettled at 4.69 eV. That study's energy at a charge of +1 isn't plain r²SCAN's, whose self-interaction tends to spread a carrier. The trapped electron's energy is taken from its orbital, as calculated in the same structure without that carrier. Not all of that study's levels are settled. That study's figures are by VASP.", "At a charge of +2, it has 6 O at 1.90 to 2.12 Å, where La had 7 O at 2.38 to 2.71 Å (of which 1 O is now 3.51 Å away), and lies 0.6 Å off the site. At a charge of +1, with one unpaired electron and 82% of the atoms' spin on one Ta, it has 6 O at 1.98 to 2.26 Å, where La had 7 O at 2.38 to 2.71 Å (of which 1 O is now 3.47 Å away), and lies 0.5 Å off the site. At a charge of −1, with one unpaired electron and 53% of the atoms' spin on one Ta, it has 6 O at 2.07 to 2.39 Å, where La had 7 O at 2.38 to 2.71 Å (of which 1 O is now 3.59 Å away), and lies 0.8 Å off the site.", "The defect's own relaxation in HSE06 gained 0.02 eV at +2, 0.03 eV at +1, 0.03 eV at 0, 0.06 eV at −1 and 0.10 eV at −2. With self-interaction taken out, the study in r²SCAN traps an electron 0.57 eV from the conduction-band bottom, at a charge of +1. Methods can differ by half an eV or more on such a carrier, even on one structure.", "No figures are given for its capture of a hole at a charge of +1, since the larger supercell changed the energies of the two charges, but the atoms' relaxation between them was calculated only in the smaller one.", "At a charge of −2 at least one starting structure didn't settle, or rearranged the whole cell, and is left out. Where Ta has a partly filled d or f shell, its levels are less sure, since its starting structures and spins are r²SCAN's, and a hybrid too can misplace such a shell.", "Places off the site weren't searched at a charge of +2, and so small an ion may lie lower at one. Only the nearest neighbours are listed, so longer bonds may be left out.", "Another form of this crystal is 5 meV per atom lower, so this one may be unstable to a distortion that this supercell can't hold."]}, "run_times": {"this_property": ["Our DFT code, HSE06 single point with band energies (12 atoms, 36 k-points, bands at 6 k-points): 65 s on 16 vCPUs (AMD EPYC).", "Our DFT code, r²SCAN single point with band energies (12 atoms, 135 k-points, bands at 4 k-points): 10 s on 4 vCPUs (AMD EPYC).", "Our DFT code, r²SCAN DFPT Γ-point phonons, permittivity and Born charges with their ground state (12 atoms, 48 k-points, further k-points of its own for the field's response): 23 s on 16 vCPUs (AMD EPYC).", "pydefect, finite-size charge corrections, 37 runs: 2 to 6 s each on 4 vCPUs, summing to 1.7 min.", "Its runs, timed or not, include those on the perfect crystal, and the semilocal search for the defect's structures."]}}